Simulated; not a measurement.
{"formula": "Y4Sb3", "space_group": "I-43d", "property": "Bader charges", "method": {"name": "r²SCAN+rVV10, with Bader's analysis of the density", "program": "our DFT code", "known_error": "In our tests on over 100 crystals, our DFT code's and VASP's mean charges of an element differed by 0.01 e in the median, and by about 0.3 e at most, in perchlorates, where our DFT code's match a calculation with all the electrons."}, "notes": ["A Bader charge is not an oxidation state: in a salt it's usually smaller, and in an alloy it also counts how the atoms share the space.", "Our own script averages the atoms' charges, and gives any maximum of the density on a bond between two like atoms of a non-metal or metalloid to those atoms.", "Electrons between the atoms, as in an electride, count as an atom's unless the density has a maximum there.", "The values leave out spin–orbit coupling."], "caution": "The crystal's structure or ground state is in some doubt; see the notes after the results.", "values": {"mean_charges_e": {"Y": 1.49, "Sb": -1.99}, "mean_basin_volumes_Å3": {"Y": 18.0, "Sb": 40.6}}, "structure": {"cell": {"a": 9.19}, "sites": [["Y", "16c", 0.0724, 0.0724, 0.0724], ["Sb", "12a", 0.375, 0, 0.25]], "relaxed_in": "r²SCAN+rVV10", "starting_structure": "a calculated one from the Materials Project"}, "ground_state": {"method": "r²SCAN+rVV10", "program": "our DFT code", "energy_above_hull_meV_per_atom": 34, "magnetic_order": "ferromagnetic"}, "notes_on_the_results": {"notes": ["The remaining notes are on the crystal's structure and ground state.", "DFT often gives a metal weak moments that the real one lacks, so this one's may not be real."]}, "run_times": {"this_property": ["Our DFT code, r²SCAN+rVV10 single point with Bader charges (14 atoms, 7×7×7 k-mesh, spin-polarised): 54 s on 16 vCPUs (AMD EPYC)."]}}